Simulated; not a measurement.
{"material": "amorphous Sn₂₉Al₂₇Si₂₃In₂₁ oxide", "family": "amorphous oxide semiconductors", "design": {"base": "In", "second": "Al", "second_percent": 27, "third": "Si", "third_percent": 23, "fourth": "Sn", "fourth_percent": 29}, "nominal_atomic_percent": {"Al": 9.78, "In": 7.61, "O": 63.77, "Si": 8.33, "Sn": 10.51}, "method": "One cell of this glass, which learned potentials quenched from the melt and DFT then relaxed. One cell's values scatter about the glass's. Springs kept the hot anions from pairing. So fast a quench leaves more disorder than a real glass has, and the composition may really crystallise or unmix. VASP then calculated the cells in r²SCAN+rVV10 at one k-point, without spin. A cell counts as relaxed if no force is over 0.15 eV/Å. A learned potential proposes how the ions follow a strain or a field, and directions in which it slides are pinned. That can leave one cell's modulus a fifth too high. The moduli are Voigt's averages, an upper bound. Neighbours are counted within 1.32 times the cation's usual distance to its three nearest anions, and their means are over the cations. The mean bond length averages each kind of bond's median. The formation energy is from the elements' crystals and molecules, whose runs had their own cutoff and k-meshes, with no correction. The electrons' responses are plain r²SCAN's. The spectrum is of independent electrons on a finer mesh, with the empty bands raised by HSE06's shift. Tauc's line is fitted where α is 30,000 to 200,000 per cm, and no gap is given where it ends well below the cells' lowest transitions. The index is at 633 nm, from ε∞ in a finite field, with that spectrum's dispersion.", "check_against_measurements": {"summary": "Against measurements on dense films and bulk glasses of oxides and oxynitrides, this method's mean error, and its root-mean-square error in a change, were: density 1% low and 5% (45 cases); Young's modulus 18% low and 21% (29 cases); index 1% high and 3% (34 cases); dielectric constant κ 3% low and 37% (76 cases); Tauc gap 13% low and 23% (31 cases, and 1 with no value). Over amorphous materials of all sorts, they were 1% high and 2% for 50 bond lengths, and 1% high and 13% for 53 coordination numbers. No formation energy or thermal conductivity was compared.", "properties": {"density": {"bar": "met", "least_change_taken_as_resolved": "12%"}, "Young's modulus": {"bar": "missed, with an error in a change of 21% (23% among films), against a bar of 11% and 64% for predicting no change", "least_change_taken_as_resolved": "26%"}, "refractive index": {"bar": "missed, with an error in a change of 4.1% among films, against a bar of 3.5% and 19% for predicting no change", "least_change_taken_as_resolved": "7%"}, "dielectric constant κ": {"bar": "missed, with an error in a change of 37% (45% among films), against a bar of 15% and 90% for predicting no change", "least_change_taken_as_resolved": "57%"}, "mean bond length": {"bar": "missed, with an error in a change of 2.7% among films, against a bar of 2% and 22% for predicting no change", "least_change_taken_as_resolved": "4%"}, "mean coordination number": {"bar": "missed, with an error in a change of 13% (15% among films), against a bar of 10% and 69% for predicting no change", "least_change_taken_as_resolved": "17%"}}}, "atoms_in_the_cell": {"Al": 10, "In": 8, "O": 65, "Si": 8, "Sn": 11}, "density_g_per_cm3": 4.965, "youngs_modulus_gpa": 114.619, "mean_coordination": 5.108, "mean_bond_length_angstrom": 1.966, "formation_energy_ev_per_atom": -2.376, "bulk_modulus_gpa": 89.618, "shear_modulus_gpa": 44.535, "failures": [], "structure_from_the_learned_potential": {"cubic_cell_side_angstrom": 10.802, "positions_angstrom": {"Al": [[5.66, 6.18, 2.767], [3.445, 9.585, 2.783], [1.62, 0.107, 4.877], [3.635, 6.938, 0.476], [0.162, 2.774, 10.321], [1.012, 4.359, 1.723], [1.08, 0.216, 8.826], [8.271, 7.133, 2.178], [5.562, 7.106, 7.153], [0.99, 6.595, 9.633]], "In": [[0.492, 8.052, 1.441], [5.398, 4.687, 5.537], [4.739, 1.626, 3.56], [8.163, 0.616, 4.943], [7.651, 7.471, 4.932], [2.267, 5.459, 7.23], [9.242, 5.737, 7.432], [6.341, 5.708, 10.071]], "O": [[8.897, 1.46, 10.286], [7.828, 4.703, 8.473], [5.632, 1.155, 0.201], [1.404, 1.263, 7.47], [10.537, 9.887, 8.521], [0.414, 2.614, 1.381], [1.888, 10.448, 3.173], [4.534, 6.141, 4.083], [7.067, 1.474, 8.443], [9.503, 3.935, 10.538], [5.921, 8.257, 5.795], [1.503, 4.143, 10.641], [4.891, 10.41, 3.539], [0.941, 1.746, 4.796], [8.013, 5.961, 0.835], [6.532, 4.759, 3.553], [8.547, 9.278, 10.291], [6.93, 5.992, 6.247], [3.397, 7.945, 2.041], [6.759, 7.542, 2.939], [1.822, 6.832, 0.376], [9.852, 7.075, 5.821], [1.742, 5.932, 5.255], [3.903, 3.053, 0.099], [4.437, 0.901, 8.316], [2.005, 7.431, 8.387], [4.152, 8.652, 7.402], [0.002, 10.267, 1.274], [6.071, 0.344, 6.184], [2.495, 4.965, 2.585], [9.286, 8.533, 2.091], [3.895, 8.304, 10.086], [0.932, 9.717, 5.922], [2.91, 3.605, 8.5], [10.436, 5.468, 1.479], [8.875, 6.24, 3.573], [6.207, 7.123, 8.744], [9.141, 7.911, 8.016], [7.933, 10.786, 1.628], [9.157, 1.495, 6.463], [9.615, 0.066, 3.569], [5.215, 2.773, 6.906], [10.551, 7.729, 10.199], [10.363, 2.82, 8.527], [2.536, 10.012, 9.023], [8.399, 3.615, 2.09], [6.048, 9.822, 9.694], [6.504, 3.616, 10.4], [5.191, 6.169, 1.082], [3.299, 0.553, 5.613], [0.408, 5.543, 8.363], [10.018, 4.401, 5.956], [5.746, 2.912, 2.018], [8.417, 9.391, 5.542], [1.961, 3.527, 6.2], [4.099, 3.257, 4.656], [3.674, 5.57, 9.987], [3.245, 8.714, 4.468], [2.83, 2.094, 2.645], [4.293, 5.83, 6.917], [0.809, 7.303, 3.324], [0.358, 4.088, 3.507], [3.243, 10.57, 1.076], [1.185, 1.238, 10.244], [6.977, 2.153, 4.022]], "Si": [[9.07, 4.711, 1.068], [5.818, 1.342, 7.46], [7.069, 3.37, 2.948], [3.028, 4.107, 10.027], [9.346, 10.212, 2.142], [9.634, 8.733, 9.327], [5.443, 2.74, 0.418], [3.149, 8.516, 8.645]], "Sn": [[2.155, 3.402, 4.089], [10.615, 5.776, 4.445], [10.793, 2.569, 6.497], [2.738, 6.841, 3.728], [4.618, 9.705, 5.588], [8.359, 2.919, 9.063], [3.195, 2.13, 7.093], [1.509, 0.912, 1.552], [7.474, 0.118, 10.495], [4.308, 10.506, 10.188], [10.082, 8.978, 6.49]]}}, "structure_relaxed_by_dft": {"cubic_cell_side_angstrom": 10.793, "positions_angstrom": {"Al": [[5.648, 6.171, 2.767], [3.44, 9.576, 2.772], [1.607, 0.102, 4.866], [3.638, 6.931, 0.473], [0.181, 2.788, 10.307], [1.019, 4.367, 1.717], [1.078, 0.227, 8.817], [8.258, 7.137, 2.165], [5.56, 7.098, 7.152], [0.976, 6.58, 9.624]], "In": [[0.504, 8.034, 1.438], [5.401, 4.669, 5.544], [4.732, 1.624, 3.551], [8.164, 0.618, 4.911], [7.637, 7.459, 4.918], [2.264, 5.458, 7.226], [9.207, 5.738, 7.419], [6.322, 5.697, 10.047]], "O": [[8.87, 1.459, 10.317], [7.82, 4.691, 8.481], [5.619, 1.146, 0.226], [1.407, 1.266, 7.46], [10.523, 9.899, 8.521], [0.428, 2.627, 1.377], [1.888, 10.437, 3.166], [4.531, 6.132, 4.091], [7.069, 1.467, 8.436], [9.503, 3.93, 10.528], [5.909, 8.234, 5.781], [1.506, 4.158, 10.622], [4.888, 10.398, 3.533], [0.944, 1.747, 4.787], [8.007, 5.963, 0.824], [6.526, 4.763, 3.556], [8.541, 9.271, 10.301], [6.939, 5.978, 6.247], [3.392, 7.934, 2.04], [6.744, 7.537, 2.927], [1.829, 6.813, 0.367], [9.846, 7.081, 5.811], [1.733, 5.933, 5.259], [3.893, 3.046, 0.101], [4.429, 0.909, 8.32], [2.001, 7.411, 8.38], [4.146, 8.648, 7.397], [0.01, 10.257, 1.259], [6.056, 0.338, 6.181], [2.503, 4.959, 2.584], [9.293, 8.523, 2.099], [3.886, 8.296, 10.082], [0.917, 9.701, 5.912], [2.915, 3.594, 8.485], [10.439, 5.481, 1.462], [8.867, 6.236, 3.558], [6.216, 7.133, 8.739], [9.133, 7.92, 8.007], [7.921, 10.768, 1.664], [9.169, 1.456, 6.447], [9.653, 0.07, 3.571], [5.216, 2.775, 6.905], [10.549, 7.732, 10.189], [10.352, 2.799, 8.522], [2.522, 9.999, 9.014], [8.392, 3.623, 2.084], [6.043, 9.802, 9.709], [6.498, 3.606, 10.392], [5.178, 6.153, 1.084], [3.284, 0.542, 5.611], [0.388, 5.535, 8.352], [10.001, 4.394, 5.95], [5.74, 2.92, 2.022], [8.388, 9.391, 5.514], [1.958, 3.531, 6.191], [4.091, 3.243, 4.664], [3.694, 5.563, 9.965], [3.236, 8.711, 4.467], [2.828, 2.089, 2.64], [4.292, 5.826, 6.91], [0.811, 7.292, 3.32], [0.356, 4.093, 3.495], [3.24, 10.559, 1.071], [1.203, 1.251, 10.236], [6.979, 2.16, 4.028]], "Si": [[9.069, 4.718, 1.063], [5.817, 1.34, 7.458], [7.067, 3.374, 2.948], [3.033, 4.104, 10.011], [9.355, 10.198, 2.147], [9.625, 8.74, 9.323], [5.435, 2.734, 0.424], [3.141, 8.503, 8.639]], "Sn": [[2.15, 3.396, 4.08], [10.603, 5.776, 4.442], [10.784, 2.566, 6.491], [2.737, 6.838, 3.741], [4.613, 9.691, 5.585], [8.351, 2.906, 9.073], [3.193, 2.129, 7.07], [1.507, 0.912, 1.548], [7.458, 0.108, 10.519], [4.301, 10.499, 10.167], [10.046, 8.987, 6.475]]}}, "run_times": ["melt and quench on the learned potential PET-MAD-S 1.6 (with VASP's single points, to correct its pressure), 6 runs (99 to 102 atoms): 2,311 to 9,537 s each on 16 vCPUs (AMD EPYC, Intel Xeon).", "r²SCAN+rVV10 relaxation in VASP, 6 runs (99 to 102 atoms): 441 to 2,252 s each on 16 vCPUs (AMD EPYC, Intel Xeon).", "r²SCAN response to a field in VASP, 4 runs (100 to 102 atoms): 891 to 2,800 s each on 16 vCPUs (AMD EPYC, Intel Xeon).", "r²SCAN+rVV10 force constants in VASP, 4 runs (100 to 102 atoms): 755 to 1,185 s each on 16 vCPUs (AMD EPYC).", "r²SCAN+rVV10 elastic constants in VASP, 6 runs (99 to 102 atoms): 932 to 1,824 s each on 16 vCPUs (AMD EPYC, Intel Xeon).", "HSE06 levels in VASP, 4 runs (100 to 102 atoms): 229 to 242 s each on 16 vCPUs (AMD EPYC).", "r²SCAN optical spectrum in VASP, 4 runs (100 to 102 atoms): 1,408 to 1,828 s each on 16 vCPUs (AMD EPYC)."]}